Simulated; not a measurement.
{"formula": "RbNaCd3O4", "space_group": "Cm", "property": "relaxed structure and formation energy", "method": {"name": "r²SCAN", "program": "dft", "known_error": "On oxides and halides in our tests, it missed measured formation enthalpies by 0.07 eV per atom and volumes by 1% on average. Its competing phases and elements may have used any of our builds. Put on one zero, their energies agreed within 0.13 meV per atom in nine of ten, but about one magnetic run in fifty ended in another state."}, "notes": ["A learned potential took the relaxation's first steps, and DFT finished it. No distortion of lower symmetry was looked for, except any that an order of spins or orbitals brings, so the crystal may be unstable against one.", "The hull is built from a list of measured and predicted phases of these elements, in the same method. Most of those were relaxed by a learned potential and then loosely by DFT, which in a few left the potential's cell as it was.", "A label such as Cd1 counts that element's sites, in the structure's order.", "The formation energy is relative to bcc Rb, bcc Na, hcp Cd and O₂ molecules.", "Our list of phases has no other structure of this formula, so none was compared.", "The relaxed crystal is itself among the listed phases, one from the Materials Project.", "The gap of an oxide of Zn, Cd, In or tetravalent Sn in r²SCAN is often half the real one."], "values": {"formation_energy_eV_per_atom": -1.281, "energy_above_hull_meV_per_atom": 7, "cohesive_energy_eV_per_atom": 3.1, "band_gap_eV": 0.87, "gap_is_direct": true, "least_direct_gap_eV": 0.87, "density_g_per_cm3": 5.52, "volume_Å3_per_atom": 17.03, "magnetic_order": "none", "dimensions_of_bonding": 3, "is_polar": true, "nearest_neighbours_Å": {"Cd–O": 2.1, "Na–O": 2.25, "Rb–O": 3.05}, "neighbours": {"Rb": "8 O at 3.05 to 3.25 Å [RbO₈ cube]", "Na": "4 O (1 at 2.25, 2 at 2.26 and 1 at 2.39 Å) [NaO₄, with angles of 92, 108, 109 and 123°]", "Cd1, Cd2 and Cd3": "4 O at 2.10 to 2.36 Å [CdO₄, with angles of 90 to 123°]", "O1": "3 Cd (2 at 2.18 and 1 at 2.29 Å), 1 Na at 2.25 Å and 2 Rb at 3.15 Å", "O2": "3 Cd (1 at 2.15 and 2 at 2.21 Å), 1 Na at 2.39 Å and 2 Rb at 3.16 Å", "O3": "2 Cd at 2.10 and 2.19 Å, 2 Na at 2.26 Å and 2 Rb at 3.05 Å", "O4": "4 Cd (1 at 2.18, 2 at 2.23 and 1 at 2.36 Å) and 2 Rb at 3.25 Å"}, "shortest_distances_of_other_pairs_Å": {"Na–Cd": 3.03, "Cd–Cd": 3.18, "Rb–Cd": 3.59, "Rb–Na": 3.62, "Rb–Rb": 3.68, "Na–Na": 3.68}, "lowest_mixture_of_other_formulas": [{"formula": "RbNaCdO2", "space_group": "C2/c", "share_of_atoms": 0.556, "formation_energy_eV_per_atom": -1.313, "structure_is_from": "our own calculations"}, {"formula": "CdO", "space_group": "Fm-3m", "share_of_atoms": 0.444, "formation_energy_eV_per_atom": -1.257, "structure_is_from": "the Materials Project"}], "energy_above_that_mixture_meV_per_atom": 7}, "structure": {"cell": {"a": 12.974, "b": 3.678, "c": 9.089, "beta": 135.02}, "sites": [["Rb", "2a", 0, 0, 0], ["Na", "2a", 0.186, 0, 0.5529], ["Cd", "2a", 0.3842, 0, 0.2009], ["Cd", "2a", 0.6359, 0, 0.8132], ["Cd", "2a", 0.813, 0, 0.4487], ["O", "2a", 0.2432, 0, 0.8511], ["O", "2a", 0.4084, 0, 0.6403], ["O", "2a", 0.6025, 0, 0.3507], ["O", "2a", 0.773, 0, 0.1717]], "relaxed_in": "r²SCAN", "before_relaxation": {"source": "a calculated one from the Materials Project", "space_group": "Cm", "cell": {"a": 13.128, "b": 3.748, "c": 9.266, "beta": 134.68}, "sites": [["Rb", "2a", 0, 0, 0], ["Na", "2a", 0.1812, 0, 0.5489], ["Cd", "2a", 0.3785, 0, 0.1933], ["Cd", "2a", 0.6322, 0, 0.8075], ["Cd", "2a", 0.8092, 0, 0.4441], ["O", "2a", 0.2398, 0, 0.8472], ["O", "2a", 0.4042, 0, 0.6328], ["O", "2a", 0.5995, 0, 0.3523], ["O", "2a", 0.7675, 0, 0.1659]]}}, "notes_on_the_results": {"notes": ["Through its 4 O, Na shares edges with 2 Cd, and corners with 2 Na (Na–O–Na 109°) and 6 Cd. Through their 4 O, Cd1 and Cd2 each share edges with 2 Cd, and corners with 3 Na and 5 Cd (Cd–O–Cd 105 to 169°). Through its 4 O, Cd3 shares edges with 2 Na, and corners with 8 Cd (Cd–O–Cd 105 to 169°). That count leaves out Rb.", "No moments survive from a start with parallel spins.", "The band gap is direct, at Γ."]}, "run_times": {"relaxation_and_ground_state": ["r²SCAN single point, 3 runs (9 atoms): from 18 s (72 k-points, spin-polarised) to 30 s (320 k-points) on 4 vCPUs, summing to 75 s.", "r²SCAN relaxation (9 atoms, 144 k-points, 5 steps): 14 s on 4 vCPUs (AMD EPYC 9R45).", "r²SCAN single point with band energies, 2 runs (9 atoms, 160 k-points): 7 s (bands at 5 k-points) and 83 s (bands at 270 k-points) on 4 vCPUs.", "Together these used 12 vCPU-minutes."]}}